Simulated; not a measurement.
{"material": "PtAl₂ on AlGaAs₂(001)", "family": "metallic compounds on III–V and II–VI semiconductors", "design": {"semiconductor": "AlGaAs2", "face": "(001)", "contact": "PtAl2"}, "name": "PtAl₂ on AlGaAs₂(001)", "semiconductor": "AlGaAs2", "semiconductor_face": "(001)", "contact": "PtAl2", "contact_structure": "relaxed from COD 9009032", "contact_space_group": "Fm-3m", "spin": "none, so any magnetic order is left out", "terminating_element": null, "segregated_element": null, "method": "Periodic cells of alternating semiconductor and contact, each with two interfaces and its own orientation of the contact, which takes the strain. The learned potential PET-MAD chose each cell's endings and arrangement. Our DFT code then relaxed all but the semiconductor's middle in r²SCAN (PAW, 480 eV). A barrier joins r²SCAN's Fermi level to the bulk's HSE06 band edges through the electrostatic potential in that middle, with spin–orbit coupling in the valence edge. It and the interface energy are means of the cell's two interfaces. The interface energy is against the bulk semiconductor and the strained contact, whose strain energy is the learned potential's, at the chemical potentials given, which are in the middle of any range that is left free, and against the pure element for any added atoms. That with no reservoir has each cell at the potentials that favour it least, of those that the two crystals allow with the difference between the two mixed elements held as given. A relaxation has settled once its forces are under 0.12 eV/Å and the next step promises under 0.03 eV, or once they are under 0.35 eV/Å and two steps have gained under 0.03 eV.", "check_against_measurements": {"summary": "This method failed its comparison with measurements on such contacts. Against 47 published barriers of cleanly laid contacts on III–V crystals, nearly all pure metals and two on an antimony-covered face, it was 0.30 eV off (root mean square), and 0.19 eV too low on average. The difference between two contacts on one crystal was 0.22 eV off, which is worse than the 0.17 eV of predicting none, though the difference between two semiconductors under one metal did beat that. These compounds, the ordered alloys and interface energies are unchecked. So these values are this method's, and aren't known to be a real contact's.", "properties": {}}, "notes": ["arsenic's chemical potential is against its layers as r²SCAN relaxed them, which lie much further apart than in grey arsenic", "every interface is clean and at 0 K; the search lets the outer 3 to 4 Å of each crystal mix, which for a reactive metal can take up most or all of the contact, as that may be only 11 Å thick", "the search is short and can miss the lowest arrangement, and the barriers have no image lowering or band bending", "the k-mesh is shifted to leave out the zone's centre, so states at a band's very edge aren't sampled; a negative barrier means that the Fermi level lies in the band, and its size is rough", "VASP supplied the band edges' small steps from the k-mesh to the true extrema, and the spin–orbit shift", "the two mixed elements' chemical potentials differ as the energies of formation of AlAs and GaAs do, or as nearly as the contact allows", "AlGaAs₂ is an ordered crystal, which stands for the alloy with equal parts", "a parent compound's calculated gap is 0.2 to 0.4 eV too narrow, so this crystal's is probably narrower than the real alloy's"], "caution": "Some of these results are doubtful; see the notes after them.", "electron_barrier_eV": 1.2, "hole_barrier_eV": 0.54, "hse06_band_gap_eV": 1.74, "interface_energy_J_per_m2": 0.88, "interface_energy_with_no_reservoir_J_per_m2": 1.27, "values_are": "means over the cells", "cells_without_a_result": 0, "barrier_standard_error_eV": 0.1, "barrier_standard_error_is": "from the 0.14 eV by which such a contact's cells usually scatter", "chemical_potentials_against_the_elements_eV": {"Al": -0.79, "Ga": -0.45, "As": -0.45, "Pt": -1.31}, "cells": [{"contact_face": "(100)", "contact_strains_percent": [-3.8, -3.8], "area_angstrom2": 64.5, "formula": "Al48As36Ga16Pt20", "electron_barrier_eV": 1.25, "hole_barrier_eV": 0.49, "interface_energy_J_per_m2": 0.75, "k_mesh": [4, 4, 1], "largest_force_eV_per_angstrom": 0.037, "relaxation_settled": true, "thickest_mixed_layer_angstrom": 0.0, "contact_atoms": 52, "contact_atoms_over_3.6_angstrom_from_the_semiconductors": 36, "structure_from_the_learned_potential": {"lattice_angstrom": [[8.029, 0.0, 0.0], [0.0, 8.029, 0.0], [2.004, 2.001, 37.988]], "species": ["Pt", "Pt", "Pt", "Pt", "Al", "Al", "Al", "Al", "Al", "Al", "Al", "Al", "Pt", "Pt", "Pt", "Pt", "As", "As", "As", "As", "Al", "Al", "Al", "Al", "As", "As", "As", "As", "Ga", "Ga", "Ga", "Ga", "As", "As", "As", "As", "Al", "Al", "Al", "Al", "As", "As", "As", "As", "Ga", "Ga", "Ga", "Ga", "As", "As", "As", "As", "Al", "Al", "Al", "Al", "As", "As", "As", "As", "Ga", "Ga", "Ga", "Ga", "As", "As", "As", "As", "Al", "Al", "Al", "Al", "As", "As", "As", "As", "Ga", "Ga", "Ga", "Ga", "As", "As", "As", "As", "Pt", "Pt", "Pt", "Pt", "Al", "Al", "Al", "Al", "Al", "Al", "Al", "Al", "Pt", "Pt", "Pt", "Pt", "Al", "Al", "Al", "Al", "Al", "Al", "Al", "Al", "Pt", "Pt", "Pt", "Pt", "Al", "Al", "Al", "Al", "Al", "Al", "Al", "Al"], "cartesian_positions_angstrom": [[6.025, 2.006, -15.882], [2.01, 2.006, -15.882], [2.01, 6.021, -15.882], [6.025, 6.021, -15.882], [6.024, 4.014, -14.299], [2.009, 4.014, -14.299], [2.009, 8.029, -14.299], [6.024, 8.029, -14.299], [8.032, 2.011, -14.29], [4.017, 6.026, -14.29], [8.032, 6.026, -14.29], [4.017, 2.011, -14.29], [8.03, 4.019, -12.843], [4.016, 8.033, -12.843], [4.016, 4.019, -12.843], [8.03, 8.033, -12.843], [6.023, 8.036, -11.341], [2.009, 4.021, -11.341], [6.023, 4.021, -11.341], [2.009, 0.006, -11.341], [6.021, 2.015, -9.945], [2.007, 2.015, -9.945], [6.021, 6.03, -9.944], [2.006, 6.03, -9.944], [-0.0, 2.011, -8.519], [4.014, 2.011, -8.519], [-0.0, 6.025, -8.516], [4.014, 6.025, -8.516], [0.002, 4.017, -7.105], [4.017, 4.017, -7.105], [0.002, 8.034, -7.105], [4.017, 8.034, -7.105], [6.024, 0.0, -5.662], [6.024, 4.016, -5.662], [2.01, 0.0, -5.662], [2.01, 4.016, -5.662], [6.022, 6.022, -4.256], [6.022, 2.007, -4.256], [2.007, 6.022, -4.256], [2.007, 2.007, -4.256], [0.0, 6.022, -2.844], [0.0, 2.007, -2.844], [4.015, 6.022, -2.844], [4.015, 2.007, -2.844], [0.0, 0.0, -1.422], [0.0, 4.015, -1.422], [4.015, 0.0, -1.422], [4.015, 4.015, -1.422], [6.022, 0.0, 0.0], [6.022, 4.015, 0.0], [2.007, 0.0, 0.0], [2.007, 4.015, 0.0], [6.022, 6.022, 1.411], [6.022, 2.007, 1.411], [2.007, 6.022, 1.411], [2.007, 2.007, 1.411], [0.0, 6.022, 2.822], [0.0, 2.007, 2.822], [4.015, 6.022, 2.822], [4.015, 2.007, 2.822], [0.0, 0.0, 4.245], [0.0, 4.015, 4.245], [4.015, 0.0, 4.245], [4.015, 4.015, 4.245], [6.022, -0.004, 5.667], [6.022, 4.011, 5.667], [2.008, -0.004, 5.667], [2.008, 4.011, 5.667], [6.021, 6.018, 7.091], [6.021, 2.004, 7.091], [2.007, 6.018, 7.091], [2.006, 2.004, 7.091], [8.028, 6.016, 8.493], [4.014, 2.001, 8.493], [4.014, 6.016, 8.493], [8.028, 2.001, 8.493], [4.011, 4.008, 9.934], [4.011, 8.023, 9.934], [8.026, 8.022, 9.934], [8.026, 4.008, 9.934], [2.004, 4.001, 11.361], [6.019, 8.015, 11.361], [2.004, 8.015, 11.361], [6.019, 4.001, 11.361], [2.009, 1.994, 12.84], [2.009, 6.009, 12.84], [6.024, 1.994, 12.84], [6.024, 6.009, 12.84], [8.029, 6.012, 14.284], [4.015, 1.997, 14.284], [4.015, 6.012, 14.284], [8.029, 1.997, 14.284], [6.023, 4.002, 14.299], [2.008, 8.017, 14.299], [2.008, 4.002, 14.299], [6.023, 8.017, 14.299], [4.016, 4.003, 15.883], [8.031, 8.018, 15.883], [4.016, 8.018, 15.883], [8.031, 4.003, 15.883], [4.016, 6.012, 17.44], [4.016, 1.997, 17.44], [8.031, 6.012, 17.44], [8.031, 1.997, 17.44], [6.023, 4.004, 17.435], [6.023, 8.019, 17.435], [2.009, 4.004, 17.435], [2.009, 8.019, 17.435], [2.008, 1.997, 18.994], [2.008, 6.012, 18.994], [6.023, 1.997, 18.994], [6.023, 6.012, 18.994], [2.008, 4.005, 20.544], [2.008, 8.02, 20.544], [6.022, 4.005, 20.544], [6.022, 8.02, 20.544], [4.015, 1.999, 20.552], [4.015, 6.014, 20.552], [8.03, 1.999, 20.552], [8.03, 6.014, 20.552]]}, "structure_relaxed_in_r2scan": {"lattice_angstrom": [[8.029, 0.0, 0.0], [0.0, 8.029, 0.0], [2.003, 2.001, 37.993]], "species": ["Pt", "Pt", "Pt", "Pt", "Al", "Al", "Al", "Al", "Al", "Al", "Al", "Al", "Pt", "Pt", "Pt", "Pt", "As", "As", "As", "As", "Al", "Al", "Al", "Al", "As", "As", "As", "As", "Ga", "Ga", "Ga", "Ga", "As", "As", "As", "As", "Al", "Al", "Al", "Al", "As", "As", "As", "As", "Ga", "Ga", "Ga", "Ga", "As", "As", "As", "As", "Al", "Al", "Al", "Al", "As", "As", "As", "As", "Ga", "Ga", "Ga", "Ga", "As", "As", "As", "As", "Al", "Al", "Al", "Al", "As", "As", "As", "As", "Ga", "Ga", "Ga", "Ga", "As", "As", "As", "As", "Pt", "Pt", "Pt", "Pt", "Al", "Al", "Al", "Al", "Al", "Al", "Al", "Al", "Pt", "Pt", "Pt", "Pt", "Al", "Al", "Al", "Al", "Al", "Al", "Al", "Al", "Pt", "Pt", "Pt", "Pt", "Al", "Al", "Al", "Al", "Al", "Al", "Al", "Al"], "cartesian_positions_angstrom": [[6.024, 2.004, -15.86], [2.009, 2.004, -15.86], [2.009, 6.019, -15.86], [6.024, 6.019, -15.86], [6.024, 4.012, -14.273], [2.009, 4.012, -14.273], [2.009, 8.027, -14.273], [6.024, 8.027, -14.273], [8.031, 2.005, -14.317], [4.016, 6.02, -14.317], [8.031, 6.02, -14.317], [4.016, 2.005, -14.317], [8.031, 4.013, -12.83], [4.016, 8.028, -12.83], [4.016, 4.013, -12.83], [8.031, 8.028, -12.83], [6.023, 8.03, -11.355], [2.009, 4.014, -11.355], [6.023, 4.014, -11.355], [2.009, 0.0, -11.355], [6.023, 2.008, -9.957], [2.009, 2.008, -9.956], [6.023, 6.022, -9.958], [2.009, 6.022, -9.957], [0.001, 2.007, -8.528], [4.016, 2.007, -8.528], [0.001, 6.022, -8.53], [4.016, 6.022, -8.53], [0.001, 4.016, -7.103], [4.016, 4.016, -7.103], [0.001, 8.029, -7.103], [4.016, 8.029, -7.103], [6.023, 0.001, -5.679], [6.023, 4.015, -5.679], [2.008, 0.001, -5.678], [2.008, 4.015, -5.678], [6.022, 6.022, -4.256], [6.022, 2.007, -4.256], [2.007, 6.022, -4.256], [2.007, 2.007, -4.256], [0.0, 6.022, -2.844], [0.0, 2.007, -2.844], [4.015, 6.022, -2.844], [4.015, 2.007, -2.844], [0.0, 0.0, -1.422], [0.0, 4.015, -1.422], [4.015, 0.0, -1.422], [4.015, 4.015, -1.422], [6.022, 0.0, 0.0], [6.022, 4.015, 0.0], [2.007, 0.0, 0.0], [2.007, 4.015, 0.0], [6.022, 6.022, 1.411], [6.022, 2.007, 1.411], [2.007, 6.022, 1.411], [2.007, 2.007, 1.411], [0.0, 6.022, 2.822], [0.0, 2.007, 2.822], [4.015, 6.022, 2.822], [4.015, 2.007, 2.822], [0.0, 0.0, 4.245], [0.0, 4.015, 4.245], [4.015, 0.0, 4.245], [4.015, 4.015, 4.245], [6.022, -0.002, 5.673], [6.022, 4.012, 5.673], [2.007, -0.002, 5.673], [2.007, 4.012, 5.673], [6.02, 6.019, 7.096], [6.02, 2.004, 7.096], [2.005, 6.019, 7.096], [2.005, 2.004, 7.096], [8.027, 6.017, 8.518], [4.013, 2.002, 8.518], [4.013, 6.017, 8.518], [8.027, 2.002, 8.518], [4.01, 4.01, 9.948], [4.01, 8.024, 9.948], [8.025, 8.024, 9.948], [8.025, 4.01, 9.948], [2.003, 4.005, 11.355], [6.017, 8.02, 11.355], [2.003, 8.02, 11.355], [6.017, 4.005, 11.355], [2.006, 1.998, 12.819], [2.006, 6.012, 12.819], [6.02, 1.998, 12.819], [6.02, 6.012, 12.818], [8.028, 6.013, 14.306], [4.013, 1.998, 14.307], [4.013, 6.013, 14.306], [8.028, 1.998, 14.307], [6.02, 4.005, 14.27], [2.006, 8.02, 14.27], [2.006, 4.005, 14.27], [6.02, 8.02, 14.27], [4.013, 4.005, 15.854], [8.028, 8.02, 15.854], [4.013, 8.02, 15.854], [8.028, 4.005, 15.854], [4.013, 6.013, 17.4], [4.013, 1.998, 17.4], [8.027, 6.013, 17.4], [8.027, 1.998, 17.4], [6.02, 4.005, 17.45], [6.02, 8.02, 17.45], [2.006, 4.005, 17.45], [2.006, 8.02, 17.45], [2.005, 1.998, 18.993], [2.005, 6.013, 18.993], [6.02, 1.998, 18.993], [6.02, 6.013, 18.993], [2.005, 4.005, 20.588], [2.005, 8.02, 20.588], [6.019, 4.005, 20.588], [6.019, 8.02, 20.588], [4.012, 1.998, 20.537], [4.012, 6.012, 20.537], [8.027, 1.998, 20.537], [8.027, 6.012, 20.537]]}}, {"contact_face": "(110)", "contact_strains_percent": [2.0, -3.8], "area_angstrom2": 96.7, "formula": "Al80As49Ga24Pt29", "electron_barrier_eV": 1.15, "hole_barrier_eV": 0.59, "interface_energy_J_per_m2": 1.01, "k_mesh": [4, 2, 1], "largest_force_eV_per_angstrom": 0.038, "relaxation_settled": true, "thickest_mixed_layer_angstrom": 0.0, "contact_atoms": 85, "contact_atoms_over_3.6_angstrom_from_the_semiconductors": 62, "structure_from_the_learned_potential": {"lattice_angstrom": [[8.029, 0.0, 0.0], [0.0, 12.044, 0.0], [1.976, 4.089, 38.129]], "species": ["Al", "Al", "Al", "Al", "Pt", "Pt", "Pt", "Pt", "Al", "Al", "Al", "Al", "Pt", "Al", "Al", "Al", "Al", "Al", "Al", "Al", "Al", "Pt", "Pt", "Pt", "Pt", "As", "As", "As", "Al", "Al", "Al", "Al", "Al", "Al", "As", "As", "As", "As", "As", "As", "Ga", "Ga", "Ga", "Ga", "Ga", "Ga", "As", "As", "As", "As", "As", "As", "Al", "Al", "Al", "Al", "Al", "Al", "As", "As", "As", "As", "As", "As", "Ga", "Ga", "Ga", "Ga", "Ga", "Ga", "As", "As", "As", "As", "As", "As", "Al", "Al", "Al", "Al", "Al", "Al", "As", "As", "As", "As", "As", "As", "Ga", "Ga", "Ga", "Ga", "Ga", "Ga", "As", "As", "As", "As", "As", "As", "Al", "Al", "Al", "Al", "Al", "Al", "As", "As", "As", "As", "As", "As", "Ga", "Ga", "Ga", "Ga", "Ga", "Ga", "As", "As", "As", "As", "Pt", "Pt", "Al", "Al", "Al", "Al", "Al", "Al", "Al", "Al", "Pt", "Pt", "Al", "Al", "Al", "Al", "Pt", "Pt", "Pt", "Pt", "Al", "Al", "Al", "Al", "Al", "Al", "Al", "Al", "Al", "Al", "Al", "Al", "Pt", "Pt", "Pt", "Pt", "Al", "Al", "Al", "Al", "Al", "Al", "Al", "Al", "Pt", "Pt", "Pt", "Pt", "Al", "Al", "Al", "Al", "Al", "Al", "Al", "Al", "Pt", "Pt", "Pt", "Pt"], "cartesian_positions_angstrom": [[6.027, 4.47, -14.655], [6.027, 7.461, -14.662], [2.012, 7.42, -14.622], [2.012, 4.548, -14.565], [0.01, 9.026, -14.554], [4.013, 9.027, -14.554], [3.999, 2.918, -14.514], [0.024, 2.916, -14.515], [2.011, 1.37, -14.526], [2.011, 10.62, -14.511], [6.027, 10.568, -14.499], [6.026, 1.379, -14.496], [6.024, 5.945, -12.674], [0.025, 1.359, -12.547], [4.0, 1.357, -12.548], [3.989, 4.374, -12.469], [0.026, 4.375, -12.473], [4.115, 10.501, -12.458], [7.943, 10.502, -12.459], [4.082, 7.532, -12.457], [7.967, 7.535, -12.452], [2.009, 6.111, -12.409], [2.011, 9.06, -12.3], [2.013, 11.978, -12.06], [6.027, 12.025, -12.016], [2.004, 3.883, -10.952], [6.022, 3.997, -10.928], [6.025, 8.068, -10.919], [2.007, 10.199, -10.101], [6.024, 1.622, -10.083], [2.011, 1.465, -10.036], [6.023, 10.434, -10.014], [2.006, 6.06, -9.86], [6.021, 6.029, -9.598], [0.005, 1.911, -8.599], [4.014, 1.911, -8.598], [3.995, 10.097, -8.583], [0.02, 10.097, -8.582], [3.947, 6.067, -8.385], [0.066, 6.068, -8.383], [3.988, 3.945, -7.13], [0.03, 3.943, -7.13], [4.007, 12.036, -7.081], [0.011, 12.037, -7.08], [4.012, 8.12, -7.08], [0.006, 8.121, -7.079], [6.024, -0.007, -5.666], [6.024, 3.993, -5.712], [6.024, 8.055, -5.666], [2.009, -0.0, -5.652], [2.009, 3.982, -5.672], [2.009, 8.064, -5.655], [6.022, 10.037, -4.256], [6.022, 2.007, -4.256], [6.022, 6.022, -4.256], [2.007, 10.037, -4.256], [2.007, 2.007, -4.256], [2.007, 6.022, -4.256], [0.0, 10.037, -2.844], [0.0, 2.007, -2.844], [0.0, 6.022, -2.844], [4.015, 10.037, -2.844], [4.015, 2.007, -2.844], [4.015, 6.022, -2.844], [0.0, 0.0, -1.422], [8.029, 4.015, -1.422], [8.029, 8.029, -1.422], [4.015, 12.044, -1.422], [4.015, 4.015, -1.422], [4.015, 8.029, -1.422], [6.022, 0.0, 0.0], [6.022, 4.015, 0.0], [6.022, 8.029, 0.0], [2.007, 0.0, 0.0], [2.007, 4.015, 0.0], [2.007, 8.029, 0.0], [6.022, 10.037, 1.411], [6.022, 2.007, 1.411], [6.022, 6.022, 1.411], [2.007, 10.037, 1.411], [2.007, 2.007, 1.411], [2.007, 6.022, 1.411], [0.0, 10.037, 2.822], [0.0, 2.007, 2.822], [0.0, 6.022, 2.822], [4.015, 10.037, 2.822], [4.015, 2.007, 2.822], [4.015, 6.022, 2.822], [0.0, 0.0, 4.245], [8.029, 4.015, 4.245], [8.029, 8.029, 4.245], [4.015, 12.044, 4.245], [4.015, 4.015, 4.245], [4.015, 8.029, 4.245], [6.022, 0.012, 5.701], [6.023, 4.011, 5.619], [6.022, 8.009, 5.702], [2.007, 0.012, 5.701], [2.008, 4.011, 5.619], [2.008, 8.009, 5.702], [2.007, 5.952, 7.079], [2.007, 2.069, 7.076], [6.022, 5.952, 7.079], [6.022, 2.069, 7.076], [6.02, 10.033, 7.102], [2.005, 10.033, 7.102], [4.014, 2.168, 8.482], [8.029, 2.169, 8.483], [4.015, 5.845, 8.487], [8.029, 5.845, 8.487], [4.012, 10.03, 8.541], [8.026, 10.03, 8.541], [8.028, 0.125, 9.796], [4.013, 0.125, 9.796], [0.004, 7.889, 9.798], [4.018, 7.889, 9.798], [4.003, 4.003, 10.253], [8.018, 4.003, 10.254], [2.004, 0.522, 11.126], [6.019, 0.522, 11.126], [2.01, 7.499, 11.131], [6.024, 7.499, 11.131], [8.012, 4.013, 12.734], [3.997, 4.012, 12.733], [1.99, 2.447, 12.791], [6.005, 2.447, 12.791], [1.991, 5.58, 12.795], [6.006, 5.58, 12.795], [1.981, 11.472, 13.233], [5.996, 11.472, 13.233], [1.981, 8.607, 13.234], [5.995, 8.607, 13.234], [8.002, 10.039, 13.376], [3.988, 10.039, 13.374], [3.991, 5.405, 14.928], [8.006, 5.406, 14.93], [8.006, 2.63, 14.934], [3.991, 2.629, 14.932], [5.998, 1.085, 15.1], [1.983, 1.085, 15.1], [1.984, 6.948, 15.102], [5.997, 6.948, 15.102], [3.99, 8.471, 15.27], [8.005, 11.609, 15.268], [3.99, 11.609, 15.268], [8.005, 8.469, 15.269], [1.981, 2.484, 17.203], [1.984, 8.469, 17.252], [5.999, 2.484, 17.203], [5.995, 8.469, 17.252], [5.995, 11.612, 17.251], [5.997, 5.557, 17.21], [1.983, 11.612, 17.251], [1.982, 5.557, 17.21], [8.003, 10.038, 17.267], [8.005, 4.022, 17.156], [3.989, 10.04, 17.27], [3.99, 4.02, 17.152], [8.004, 11.537, 19.336], [8.004, 5.443, 19.331], [3.99, 11.531, 19.349], [3.989, 5.44, 19.326], [3.989, 8.563, 19.358], [3.989, 2.602, 19.319], [8.003, 8.549, 19.346], [8.003, 2.608, 19.326], [5.992, 6.993, 19.345], [5.996, 1.05, 19.339], [1.985, 6.993, 19.345], [1.982, 1.051, 19.338], [5.989, 8.472, 21.459], [6.002, 2.48, 21.454], [1.99, 8.471, 21.459], [1.975, 2.48, 21.454], [1.977, 5.583, 21.48], [1.98, 11.628, 21.451], [5.998, 5.583, 21.48], [5.998, 11.628, 21.451], [3.988, 4.026, 21.47], [3.988, 10.046, 21.433], [8.002, 4.027, 21.491], [8.003, 10.049, 21.401]]}, "structure_relaxed_in_r2scan": {"lattice_angstrom": [[8.029, 0.0, 0.0], [0.0, 12.044, 0.0], [1.983, 4.071, 38.134]], "species": ["Al", "Al", "Al", "Al", "Pt", "Pt", "Pt", "Pt", "Al", "Al", "Al", "Al", "Pt", "Al", "Al", "Al", "Al", "Al", "Al", "Al", "Al", "Pt", "Pt", "Pt", "Pt", "As", "As", "As", "Al", "Al", "Al", "Al", "Al", "Al", "As", "As", "As", "As", "As", "As", "Ga", "Ga", "Ga", "Ga", "Ga", "Ga", "As", "As", "As", "As", "As", "As", "Al", "Al", "Al", "Al", "Al", "Al", "As", "As", "As", "As", "As", "As", "Ga", "Ga", "Ga", "Ga", "Ga", "Ga", "As", "As", "As", "As", "As", "As", "Al", "Al", "Al", "Al", "Al", "Al", "As", "As", "As", "As", "As", "As", "Ga", "Ga", "Ga", "Ga", "Ga", "Ga", "As", "As", "As", "As", "As", "As", "Al", "Al", "Al", "Al", "Al", "Al", "As", "As", "As", "As", "As", "As", "Ga", "Ga", "Ga", "Ga", "Ga", "Ga", "As", "As", "As", "As", "Pt", "Pt", "Al", "Al", "Al", "Al", "Al", "Al", "Al", "Al", "Pt", "Pt", "Al", "Al", "Al", "Al", "Pt", "Pt", "Pt", "Pt", "Al", "Al", "Al", "Al", "Al", "Al", "Al", "Al", "Al", "Al", "Al", "Al", "Pt", "Pt", "Pt", "Pt", "Al", "Al", "Al", "Al", "Al", "Al", "Al", "Al", "Pt", "Pt", "Pt", "Pt", "Al", "Al", "Al", "Al", "Al", "Al", "Al", "Al", "Pt", "Pt", "Pt", "Pt"], "cartesian_positions_angstrom": [[6.025, 4.468, -14.66], [6.025, 7.458, -14.656], [2.01, 7.417, -14.588], [2.01, 4.558, -14.558], [0.022, 9.028, -14.548], [3.998, 9.028, -14.549], [3.993, 2.909, -14.525], [0.027, 2.909, -14.525], [2.01, 1.343, -14.507], [2.01, 10.628, -14.501], [6.024, 10.571, -14.515], [6.025, 1.369, -14.507], [6.024, 5.931, -12.694], [0.017, 1.386, -12.537], [4.002, 1.386, -12.537], [3.986, 4.373, -12.466], [0.035, 4.373, -12.467], [4.127, 10.471, -12.452], [7.923, 10.472, -12.452], [4.084, 7.518, -12.461], [7.964, 7.518, -12.461], [2.009, 6.113, -12.414], [2.01, 9.073, -12.298], [2.01, 11.974, -12.063], [6.024, 12.02, -12.027], [2.012, 3.877, -10.925], [6.027, 4.02, -10.908], [6.024, 8.056, -10.932], [2.009, 10.237, -10.096], [6.023, 1.638, -10.111], [2.008, 1.449, -10.036], [6.023, 10.404, -10.034], [2.009, 6.05, -9.863], [6.024, 6.046, -9.58], [-0.002, 1.913, -8.606], [4.018, 1.913, -8.607], [3.997, 10.096, -8.585], [0.02, 10.096, -8.585], [3.941, 6.068, -8.38], [0.077, 6.068, -8.379], [3.986, 3.939, -7.132], [0.03, 3.939, -7.132], [4.007, 12.039, -7.083], [0.01, 12.039, -7.083], [4.009, 8.123, -7.077], [0.008, 8.123, -7.077], [6.023, -0.006, -5.668], [6.023, 3.995, -5.714], [6.023, 8.054, -5.671], [2.008, 0.001, -5.658], [2.008, 3.982, -5.674], [2.009, 8.063, -5.656], [6.022, 10.037, -4.256], [6.022, 2.007, -4.256], [6.022, 6.022, -4.256], [2.007, 10.037, -4.256], [2.007, 2.007, -4.256], [2.007, 6.022, -4.256], [0.0, 10.037, -2.844], [0.0, 2.007, -2.844], [0.0, 6.022, -2.844], [4.015, 10.037, -2.844], [4.015, 2.007, -2.844], [4.015, 6.022, -2.844], [0.0, 0.0, -1.422], [8.029, 4.015, -1.422], [8.029, 8.029, -1.422], [4.015, 12.044, -1.422], [4.015, 4.015, -1.422], [4.015, 8.029, -1.422], [6.022, 0.0, 0.0], [6.022, 4.015, 0.0], [6.022, 8.029, 0.0], [2.007, 0.0, 0.0], [2.007, 4.015, 0.0], [2.007, 8.029, 0.0], [6.022, 10.037, 1.411], [6.022, 2.007, 1.411], [6.022, 6.022, 1.411], [2.007, 10.037, 1.411], [2.007, 2.007, 1.411], [2.007, 6.022, 1.411], [0.0, 10.037, 2.822], [0.0, 2.007, 2.822], [0.0, 6.022, 2.822], [4.015, 10.037, 2.822], [4.015, 2.007, 2.822], [4.015, 6.022, 2.822], [0.0, 0.0, 4.245], [8.029, 4.015, 4.245], [8.029, 8.029, 4.245], [4.015, 12.044, 4.245], [4.015, 4.015, 4.245], [4.015, 8.029, 4.245], [6.021, 0.008, 5.697], [6.022, 4.012, 5.609], [6.022, 8.018, 5.697], [2.007, 0.008, 5.697], [2.007, 4.012, 5.609], [2.007, 8.018, 5.697], [2.005, 5.957, 7.068], [2.006, 2.068, 7.068], [6.022, 5.957, 7.068], [6.02, 2.067, 7.068], [6.02, 10.035, 7.121], [2.005, 10.035, 7.121], [4.012, 2.172, 8.474], [8.027, 2.165, 8.47], [4.013, 5.855, 8.471], [8.028, 5.853, 8.471], [4.012, 10.033, 8.568], [8.027, 10.034, 8.569], [8.027, 0.13, 9.811], [4.012, 0.13, 9.804], [-0.002, 7.891, 9.806], [4.013, 7.892, 9.809], [4.008, 4.016, 10.256], [8.022, 4.005, 10.252], [2.007, 0.564, 11.114], [6.015, 0.564, 11.114], [2.003, 7.459, 11.113], [6.021, 7.459, 11.113], [8.015, 4.014, 12.76], [4.0, 4.018, 12.763], [1.993, 2.442, 12.819], [6.007, 2.442, 12.819], [1.992, 5.587, 12.818], [6.008, 5.588, 12.818], [1.987, 11.483, 13.214], [6.005, 11.483, 13.214], [1.992, 8.592, 13.208], [6.001, 8.592, 13.208], [8.012, 10.033, 13.378], [3.997, 10.041, 13.38], [3.996, 5.399, 14.92], [8.011, 5.39, 14.919], [8.011, 2.637, 14.918], [3.996, 2.64, 14.925], [6.004, 1.079, 15.095], [1.987, 1.079, 15.095], [1.986, 6.956, 15.098], [6.005, 6.957, 15.098], [3.995, 8.489, 15.278], [8.01, 11.592, 15.272], [3.995, 11.591, 15.278], [8.01, 8.492, 15.278], [1.99, 2.466, 17.194], [1.989, 8.458, 17.254], [5.997, 2.466, 17.194], [5.999, 8.458, 17.254], [5.998, 11.627, 17.253], [6.007, 5.572, 17.199], [1.99, 11.628, 17.253], [1.98, 5.572, 17.199], [8.009, 10.044, 17.274], [8.008, 4.016, 17.141], [3.994, 10.04, 17.281], [3.994, 4.028, 17.138], [8.008, 11.53, 19.348], [8.008, 5.432, 19.336], [3.993, 11.522, 19.353], [3.993, 5.425, 19.336], [3.993, 8.568, 19.363], [3.993, 2.606, 19.315], [8.008, 8.551, 19.343], [8.008, 2.61, 19.334], [5.993, 6.982, 19.343], [5.998, 1.059, 19.348], [1.993, 6.982, 19.343], [1.988, 1.059, 19.348], [5.999, 8.445, 21.476], [6.015, 2.472, 21.481], [1.987, 8.445, 21.476], [1.971, 2.471, 21.481], [1.979, 5.574, 21.487], [1.978, 11.625, 21.468], [6.006, 5.574, 21.487], [6.008, 11.625, 21.468], [3.993, 4.013, 21.471], [3.993, 10.038, 21.444], [8.007, 4.019, 21.48], [8.008, 10.037, 21.399]]}}], "notes_on_the_results": {"notes": ["the search could add or remove atoms at the chemical potentials given, as if from a reservoir, and the interface energy includes what that gained; had the two crystals been their only source, with pure elements left over or the alloy's proportions shifted, the same cells would give 1.27 J/m², or less if those elements reacted in turn", "along (001) this ordered alloy is a stack of pure planes, and the search tried only three of each face's four endings, so which parent compound's layer meets the contact, and a surplus of up to a plane, may come from that limit or from only a slight preference"]}, "run_times": ["structure search with the learned potential PET-MAD, 3 runs (120 to 182 atoms): 580 to 942 s each on 16 vCPUs (AMD EPYC).", "r²SCAN relaxation in our DFT code, 2 runs (120 to 182 atoms): 110 to 199 s each on 16 vCPUs (AMD EPYC).", "r²SCAN single point in our DFT code (120 atoms): 387 s on 16 vCPUs (Intel Xeon).", "r²SCAN single point in our DFT code (182 atoms): 241 s on 16 vCPUs (AMD EPYC)."]}